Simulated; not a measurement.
{"formula": "C7H5AgN2", "space_group": "P2_1/c", "property": "band gap", "method": {"name": "HSE06, without phonons or spin–orbit coupling, but for the values that name the coupling", "program": "dft", "known_error": "In our tests on 80 compounds of Cu or Ag, HSE06 missed the measured gap by 0.35 eV on average, and was usually too narrow."}, "notes": ["HSE06's band edges were sought on its k-mesh, at points where the ground state's bands lie at or near their edges, and where its own levels pointed to a narrower gap. So a place that symmetry doesn't fix is usually taken from those bands, and is only rough.", "Coordinates of k are in the reciprocal axes of the conventional cell."], "structure": {"cell": {"a": 4.359, "b": 12.323, "c": 11.446, "beta": 105.09}, "sites": [["Ag", "4e", 0.1032, 0.2358, 0.0921], ["C", "4e", 0.0567, 0.014, 0.3374], ["C", "4e", 0.1092, 0.0358, 0.8755], ["C", "4e", 0.1212, 0.6168, 0.6492], ["C", "4e", 0.1375, 0.5297, 0.2804], ["C", "4e", 0.2879, 0.5664, 0.8625], ["C", "4e", 0.3209, 0.6312, 0.7666], ["C", "4e", 0.4415, 0.7507, 0.1475], ["N", "4e", 0.2013, 0.694, 0.575], ["N", "4e", 0.4755, 0.2158, 0.7373], ["H", "4e", 0.0212, 0.0651, 0.4102], ["H", "4e", 0.2606, 0.025, 0.9662], ["H", "4e", 0.3187, 0.5923, 0.2964], ["H", "4e", 0.4415, 0.578, 0.9528], ["H", "4e", 0.4399, 0.1838, 0.3835]], "relaxed_in": "r²SCAN+rVV10", "starting_structure": "a measured one from the Crystallography Open Database"}, "values": {"band_gap_eV": 4.0, "gap_type": "indirect", "valence_top_at": "zone-boundary point k = (0.5, 0, 0)", "conduction_bottom_at": "near k = (0.01, 0, −0.36)", "least_direct_gap_eV": 4.37, "least_direct_gap_at": "Γ", "band_gap_with_spin_orbit_eV": 3.99}, "ground_state": {"method": "r²SCAN+rVV10", "program": "dft", "energy_above_hull_meV_per_atom": 209, "band_gap_eV": 3.22, "magnetic_order": "none"}, "notes_on_the_results": {"notes": ["The gap with spin–orbit coupling is HSE06's, less the 0.01 eV that the coupling takes from the gap in r²SCAN on this structure."]}, "run_times": {"this_property": ["HSE06 single point with band energies (60 atoms, 12 k-points, bands at 8 k-points): 49 s on 16 vCPUs (AMD EPYC).", "r²SCAN single point, 2 runs (60 atoms): 10 s (20 k-points) and 16 s (81 k-points) on 16 vCPUs (AMD EPYC).", "r²SCAN single point with band energies, 3 runs (60 atoms, 20 k-points): from 14 s (bands at 22 k-points) to 25 s (bands at 60 k-points) on 16 vCPUs (AMD EPYC), summing to 62 s.", "r²SCAN+SOC single point with band energies (60 atoms, 20 k-points, with a search for the band edges over many further k-points): 31 s on 16 vCPUs (AMD EPYC).", "Together these used 45 vCPU-minutes.", "Of these, the runs added for a study of the band edges with spin–orbit coupling (methods run: r²SCAN, r²SCAN+SOC) used 32 vCPU-minutes.", "A calculation may also rest on runs that weren't added for it."]}}